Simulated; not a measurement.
{"stack_from_the_bottom_up": "Ru(0001) | B2 RuSi(110)", "subject": "The electrical resistance and the adhesion of a clean, sharp join of two conductors, as at the floor of a via in a chip's wiring.", "series": ["Sharp joins with Ru(0001) (what changes is the other conductor, and with it the match of the lattices)", "Sharp joins with B2 RuSi(110) (what changes is the other conductor, and with it the match of the lattices)"], "method": {"structure": "Plane-wave PAW r²SCAN in our DFT code, at 0 K, with a smooth cutoff centred on 450 eV and no spin–orbit coupling. The slab has 155 atoms and 96 Å², with vacuum beyond it and a dipole correction. Its crystals share one plane lattice, at which each bulk was relaxed along the normal. Each lead's outer planes keep that bulk's spacing, and the upper ones move as one block. The rest was relaxed with 8 k-points in the plane and 0.2 eV of Gaussian smearing, without spin.", "search": "The learned potentials PET-MAD-XS and PET-MAD proposed forms, in 360 relaxations and short anneals. Those varied each crystal's translation and twin, and the number of each lead's atoms at its face (by whole formula units), which come from or go to its bulk. 2 of 2 independent searches ended within 0.01 J/m² of PET-MAD's lowest. r²SCAN relaxed 3 forms, and the lowest that kept both leads' crystals whole is given. The faces, their terminations and orientation, and the repeat were chosen, and not searched. The interfaces were kept sharp, so mixing and reaction weren't tried.", "resistance": "Landauer transmission at zero bias between two semi-infinite perfect crystals, from plane-wave PAW DFT in our DFT code, in r²SCAN, PBEsol and LAK (the meta-GGA of Lebeda, Aschebrock and Kümmel), all on one structure. The junction's potential comes from a slab of 310 atoms, with about 15 Å or more of each crystal, k-points that span 38 Å or more, a Gaussian smearing of 0.1 eV and no search for lower electronic states. Each crystal's potential comes from a bulk run of its own. The plane waves fade out smoothly around 450 eV in r²SCAN, 360 eV in PBEsol and 570 eV in LAK. The conductance per area, G, is averaged over the electrons' energies at 300 K, with the atoms at rest, and is summed over 58 inequivalent k-points in r²SCAN, on a fixed mesh of 14×8. With G₁ and G₂ the perfect crystals' ballistic conductances, the specific resistance is 1/G − (1/G₁ + 1/G₂)/2, a formula that takes the arriving electrons' directions to be randomised. 1 fΩ m² is 10⁻¹⁵ Ω m².", "adhesion": "The work of adhesion parts two materials. A bare lead is left with a perfect, pure face, for which any atoms come from or go to its bulk. Each half keeps the stack's plane lattice, and was shaken and relaxed by r²SCAN, with no search for reconstructions. The energies are single points with 18 k-points and 0.15 eV of smearing, extrapolated to none, each with a search for lower electronic states, which tries other magnetic orders in r²SCAN only. PBEsol and RPBE use r²SCAN's structures, scaled evenly to their own mean volume of the two leads."}, "checks_and_errors": {"resistance": "This method missed its lab check. On sharp joins of 27 pairs of elemental metals, the main method differed from the resistances measured in cold, mostly sputtered multilayers by a factor of 1.8 on average, with 16 too high, and several off by over threefold. A magnet counted by a quarter of the sum of its two spins' resistances. Without the 4 pairs that mix most in those samples the mean factor was 1.6. Where two pairs' measurements differ by over 75%, it ordered them rightly 83% of the time. Through a layer of h-BN it was many orders of magnitude under the one measurement, whose transferred sheet may not have been in clean contact. We found no usable measurement for a conducting liner, a residue or a compound's join. As a second code, SIESTA with TBtrans repeated 88 of our smaller junctions in PBEsol, on the same structures and by the same formula. Of those, 53 had a liner or residue, and 81 were drawn at random. It gave no result on 2 more. It hadn't finished 2 more. Our DFT code's whole resistance differed from SIESTA's by a median 1.9%, and by at most 17%.", "adhesion": "Works of adhesion missed our lab check, on 12 similar pairs, nearly all with Cu. Clean cells at 0 K differed from the measurements, most of which were made hot, by 99% of their size on average (10 too high).", "our_tests_of_these_stacks": "In 12 stacks, longer leads with refined k-points moved the resistance by under 4%, but by 9% through graphene. In eight, denser k-points moved the work by under 1%. Relaxing 4 Å more of each lead moved the work by up to 3%, and the resistance by up to 4% in six joins and by 5, 9 and 21% through three crystalline films. In 12 joins drawn at random, a search of twice the effort from another seed found a form over 0.01 J/m² lower once, by 0.02 J/m². Another orientation can change both values far more. ", "limits": "A real join is often rough, mixed or contaminated. A small repeat has no widely spaced misfit dislocations, and fixes the crystals' orientation and strain."}, "layers_in_r²SCAN": {"lower Ru": {"crystal": "hcp", "surface_cells": 15, "principal_strains_in_the_plane_percent": [0.8, -0.2], "strain_along_the_normal_percent": -0.1}, "upper RuSi": {"crystal": "CsCl type", "surface_cells": 8, "principal_strains_in_the_plane_percent": [0.2, -0.8], "strain_along_the_normal_percent": 0.2, "least_angle_between_its_closest_rows_and_those_of_the_crystal_below_deg": 0}, "atoms_added_to_the_lower_and_the_upper_lead's_perfect_face": [0, 0]}, "resistance": {"by_method": {"r²SCAN": {"specific_resistance_fOhm_m2": 4.61, "conductance_per_fOhm_m2": 0.1636, "perfect_crystal's_ballistic_conductance_per_fOhm_m2": {"lower Ru": 1.67, "upper RuSi": 0.416}, "percent_of_channels_reflected": {"lower Ru": 90.2, "upper RuSi": 60.7}, "percent_that_must_reflect_for_want_of_a_channel_at_the_same_wavevector_of_this_cell": {"lower Ru": 75.0, "upper RuSi": 0.0}, "change_in_the_resistance_on_every_other_k_point_percent": -1.2}, "PBEsol": {"specific_resistance_fOhm_m2": 4.21, "conductance_per_fOhm_m2": 0.1765, "perfect_crystal's_ballistic_conductance_per_fOhm_m2": {"lower Ru": 1.66, "upper RuSi": 0.433}, "percent_of_channels_reflected": {"lower Ru": 89.4, "upper RuSi": 59.2}, "percent_that_must_reflect_for_want_of_a_channel_at_the_same_wavevector_of_this_cell": {"lower Ru": 74.0, "upper RuSi": 0.0}, "change_in_the_resistance_on_every_other_k_point_percent": -1.9}, "LAK": {"specific_resistance_fOhm_m2": 4.75, "conductance_per_fOhm_m2": 0.1606, "perfect_crystal's_ballistic_conductance_per_fOhm_m2": {"lower Ru": 1.68, "upper RuSi": 0.424}, "percent_of_channels_reflected": {"lower Ru": 90.4, "upper RuSi": 62.1}, "percent_that_must_reflect_for_want_of_a_channel_at_the_same_wavevector_of_this_cell": {"lower Ru": 75.0, "upper RuSi": 0.0}, "change_in_the_resistance_on_every_other_k_point_percent": -2.3}}, "range_across_methods_as_percent_of_their_mean": 11.9, "what_it_adds_to_a_via_of_10_by_10_nm_in_r²SCAN_ohm": 46.1, "specific_resistance_if_the_join_scattered_every_electron_at_random_from_r²SCAN's_leads_fOhm_m2": 1.5}, "adhesion": {"lower Ru | upper RuSi": {"work_of_adhesion_J_m2": {"r²SCAN": 4.06, "PBEsol": 4.42, "RPBE": 3.4}, "work_functions_of_the_parted_faces_in_r²SCAN_eV": {"lower half": 4.94, "upper half": 4.97}}}, "with_copper_for_comparison": {"Cu(111) | Ru(0001)": {"specific_resistance_fOhm_m2": {"r²SCAN": 1.05, "PBEsol": 1.06, "LAK": 1.04}, "work_of_adhesion_J_m2": {"r²SCAN": 3.33, "PBEsol": 3.56, "RPBE": 2.57}}, "Cu(111) | B2 RuSi(110)": {"specific_resistance_fOhm_m2": {"r²SCAN": 3.56, "PBEsol": 3.29, "LAK": 3.57}, "work_of_adhesion_J_m2": {"r²SCAN": 2.56, "PBEsol": 2.82, "RPBE": 1.94}}}, "bonds_and_charges_in_r²SCAN": {"lower Ru | upper RuSi": {"spacing_of_the_two_first_layers_A": 2.2, "their_ranges_of_heights_A": [0.24, 0.25], "pairs_of_the_two_materials": {"Ru-Si": {"shortest_A": 2.44, "within_3.07_A": {"per_nm2": 23.0, "mean_A": 2.62}}, "Ru-Ru": {"shortest_A": 2.65, "within_3.48_A": {"per_nm2": 28.3, "mean_A": 2.87}}}, "atoms_at_the_interface": {"lower Ru": {"Ru": {"atoms": 15, "mean_bader_charge_e": -0.08}}, "upper RuSi": {"Si": {"atoms": 8, "mean_bader_charge_e": 0.65}, "Ru": {"atoms": 8, "mean_bader_charge_e": -0.68}}}}, "the leads' deeper relaxed planes": {"lower Ru": {"Ru": {"atoms": 30, "mean_bader_charge_e": 0.01}}, "upper RuSi": {"Si": {"atoms": 16, "mean_bader_charge_e": 0.84}, "Ru": {"atoms": 16, "mean_bader_charge_e": -0.77}}}, "net_bader_charge_e_per_nm2": {"lower Ru": -1.0, "upper RuSi": 1.0}}, "structure": {"about": "The relaxed slab. Its first 30 atoms and its next 32 are perfect crystal, which the lower and the upper lead continue.", "cell_A": [[7.1459, 0.0, 0.0], [2.4671, 13.3676, 0.0], [0.0, 0.0, 32.0]], "atoms_A": [["Ru", -0.001, 0.002, 8.628], ["Ru", 2.546, 0.893, 8.628], ["Ru", 5.092, 1.784, 8.628], ["Ru", 0.493, 2.675, 8.628], ["Ru", 3.039, 3.566, 8.628], ["Ru", 5.586, 4.458, 8.628], ["Ru", 0.986, 5.349, 8.628], ["Ru", 3.533, 6.24, 8.628], ["Ru", 6.079, 7.131, 8.628], ["Ru", 1.48, 8.022, 8.628], ["Ru", 4.026, 8.913, 8.628], ["Ru", 6.573, 9.805, 8.628], ["Ru", 1.973, 10.696, 8.628], ["Ru", 4.52, 11.587, 8.628], ["Ru", 7.066, 12.478, 8.628], ["Ru", 8.6, 12.178, 6.5], ["Ru", 4.001, 13.069, 6.5], ["Ru", 4.08, 0.592, 6.5], ["Ru", 6.627, 1.484, 6.5], ["Ru", 2.027, 2.375, 6.5], ["Ru", 4.574, 3.266, 6.5], ["Ru", 7.12, 4.157, 6.5], ["Ru", 2.521, 5.048, 6.5], ["Ru", 5.067, 5.939, 6.5], ["Ru", 7.613, 6.831, 6.5], ["Ru", 3.014, 7.722, 6.5], ["Ru", 5.56, 8.613, 6.5], ["Ru", 8.107, 9.504, 6.5], ["Ru", 3.507, 10.395, 6.5], ["Ru", 6.054, 11.286, 6.5], ["Si", 3.692, 2.927, 23.389], ["Si", 6.095, 6.269, 23.389], ["Si", 8.498, 9.611, 23.389], ["Si", 3.756, 12.953, 23.389], ["Si", 6.063, 1.256, 23.389], ["Si", 1.32, 4.598, 23.389], ["Si", 3.724, 7.94, 23.389], ["Si", 6.127, 11.282, 23.389], ["Ru", 1.305, 2.092, 23.389], ["Ru", 3.708, 5.433, 23.389], ["Ru", 6.111, 8.775, 23.389], ["Ru", 8.514, 12.117, 23.389], ["Ru", 3.676, 0.421, 23.389], ["Ru", 6.079, 3.763, 23.389], ["Ru", 1.336, 7.104, 23.389], ["Ru", 3.74, 10.446, 23.389], ["Si", 4.893, 4.598, 25.454], ["Si", 7.297, 7.94, 25.454], ["Si", 2.554, 11.282, 25.454], ["Si", 2.49, 1.256, 25.454], ["Si", 7.265, 2.927, 25.454], ["Si", 2.522, 6.269, 25.454], ["Si", 4.925, 9.611, 25.454], ["Si", 7.329, 12.953, 25.454], ["Ru", 2.506, 3.763, 25.454], ["Ru", 4.909, 7.104, 25.454], ["Ru", 7.313, 10.446, 25.454], ["Ru", 0.103, 0.421, 25.454], ["Ru", 4.877, 2.092, 25.454], ["Ru", 7.281, 5.433, 25.454], ["Ru", 2.538, 8.775, 25.454], ["Ru", 4.941, 12.117, 25.454], ["Ru", 8.591, 12.192, 15.134], ["Ru", 3.973, 13.124, 14.958], ["Ru", 4.033, 0.626, 15.043], ["Ru", 6.576, 1.554, 14.994], ["Ru", 1.977, 2.431, 14.945], ["Ru", 4.513, 3.335, 15.001], ["Ru", 7.091, 4.195, 14.912], ["Ru", 2.499, 5.085, 14.943], ["Ru", 5.099, 5.947, 14.949], ["Ru", 7.654, 6.831, 14.929], ["Ru", 3.094, 7.704, 14.991], ["Ru", 5.655, 8.604, 15.041], ["Ru", 8.201, 9.48, 14.964], ["Ru", 3.578, 10.408, 15.148], ["Ru", 6.092, 11.299, 14.94], ["Ru", 7.123, 0.015, 12.893], ["Ru", 2.524, 0.886, 12.891], ["Ru", 5.065, 1.792, 12.883], ["Ru", 7.603, 2.658, 12.865], ["Ru", 3.025, 3.57, 12.855], ["Ru", 5.565, 4.439, 12.863], ["Ru", 0.994, 5.347, 12.845], ["Ru", 3.546, 6.241, 12.873], ["Ru", 6.105, 7.141, 12.885], ["Ru", 1.517, 8.038, 12.871], ["Ru", 4.064, 8.923, 12.92], ["Ru", 6.599, 9.824, 12.876], ["Ru", 2.003, 10.699, 12.925], ["Ru", 4.518, 11.604, 12.889], ["Ru", 7.07, 12.48, 12.917], ["Ru", 8.6, 12.172, 10.767], ["Ru", 3.993, 13.072, 10.755], ["Ru", 4.072, 0.586, 10.755], ["Ru", 6.614, 1.479, 10.749], ["Ru", 2.017, 2.369, 10.745], ["Ru", 4.567, 3.262, 10.745], ["Ru", 7.112, 4.155, 10.742], ["Ru", 2.523, 5.051, 10.745], ["Ru", 5.07, 5.941, 10.75], ["Ru", 7.62, 6.837, 10.753], ["Ru", 3.027, 7.728, 10.759], ["Ru", 5.569, 8.618, 10.764], ["Ru", 8.117, 9.514, 10.761], ["Ru", 3.514, 10.393, 10.771], ["Ru", 6.055, 11.295, 10.76], ["Si", 2.521, 11.289, 17.16], ["Si", 2.519, 1.22, 17.051], ["Si", 4.929, 4.594, 17.128], ["Si", 7.261, 7.963, 17.1], ["Si", 4.877, 9.633, 17.142], ["Si", 7.323, 12.936, 17.122], ["Si", 7.322, 2.9, 17.063], ["Si", 2.521, 6.287, 17.126], ["Ru", 7.274, 10.484, 17.26], ["Ru", 0.129, 0.347, 17.282], ["Ru", 2.563, 3.687, 17.279], ["Ru", 4.857, 7.195, 17.303], ["Ru", 2.482, 8.862, 17.3], ["Ru", 4.935, 12.092, 17.257], ["Ru", 4.936, 1.995, 17.285], ["Ru", 7.282, 5.46, 17.288], ["Si", 3.768, 12.958, 19.28], ["Si", 3.727, 2.916, 19.248], ["Si", 6.085, 6.275, 19.23], ["Si", 8.469, 9.612, 19.289], ["Si", 6.116, 11.284, 19.283], ["Si", 6.094, 1.254, 19.272], ["Si", 1.34, 4.593, 19.214], ["Si", 3.692, 7.948, 19.276], ["Ru", 8.505, 12.104, 19.314], ["Ru", 1.303, 2.084, 19.29], ["Ru", 3.712, 5.434, 19.275], ["Ru", 6.117, 8.794, 19.305], ["Ru", 3.741, 10.459, 19.319], ["Ru", 3.669, 0.401, 19.299], ["Ru", 6.082, 3.758, 19.277], ["Ru", 1.342, 7.115, 19.294], ["Si", 2.491, 1.26, 21.318], ["Si", 4.9, 4.597, 21.309], ["Si", 7.293, 7.935, 21.323], ["Si", 2.55, 11.284, 21.337], ["Si", 7.322, 12.956, 21.329], ["Si", 7.274, 2.93, 21.312], ["Si", 2.519, 6.265, 21.315], ["Si", 4.924, 9.609, 21.332], ["Ru", 0.099, 0.417, 21.349], ["Ru", 2.51, 3.762, 21.338], ["Ru", 4.909, 7.106, 21.342], ["Ru", 7.311, 10.449, 21.361], ["Ru", 4.938, 12.119, 21.359], ["Ru", 4.878, 2.088, 21.341], ["Ru", 7.281, 5.432, 21.338], ["Ru", 2.539, 8.78, 21.354]]}, "run_times": ["r²SCAN relaxation of a bulk crystal, in our DFT code (2 atoms): 7 s on 8 vCPUs (AMD EPYC).", "r²SCAN relaxation of a bulk crystal, in our DFT code (2 atoms): 12 s on 16 vCPUs (AMD EPYC).", "r²SCAN relaxation of the bulk crystals on their common plane lattice, in our DFT code (2 atoms): 37 s on 16 vCPUs (AMD EPYC).", "search for the stack's forms with the learned potentials PET-MAD-XS and PET-MAD, 2 runs (155 atoms): 494 to 587 s each on 16 vCPUs (AMD EPYC).", "r²SCAN relaxation of the stack, in our DFT code, 3 runs (154 to 155 atoms): 181 to 721 s each on 32 vCPUs (AMD EPYC, Intel Xeon).", "r²SCAN single point of a strained bulk crystal, in our DFT code (2 atoms): 32 s on 16 vCPUs (AMD EPYC).", "r²SCAN single point, in our DFT code (155 atoms): 77 s on one H100.", "r²SCAN relaxation of one of the parted halves, in our DFT code, 2 runs (75 to 80 atoms): 81 to 211 s each on 16 vCPUs (AMD EPYC, Intel Xeon).", "r²SCAN single point, in our DFT code, 2 runs (75 to 80 atoms): 2,047 to 2,189 s each on 16 vCPUs (Intel Xeon).", "PBEsol relaxation of a bulk crystal, in our DFT code (2 atoms): 10 s on 8 vCPUs (AMD EPYC).", "PBEsol relaxation of a bulk crystal, in our DFT code (2 atoms): 16 s on 16 vCPUs (Intel Xeon).", "PBEsol single point, in our DFT code, 2 runs (75 to 80 atoms): 694 to 1,111 s each on 16 vCPUs (Intel Xeon).", "RPBE relaxation of a bulk crystal, in our DFT code (2 atoms): 7 s on 8 vCPUs (AMD EPYC).", "RPBE relaxation of a bulk crystal, in our DFT code (2 atoms): 17 s on 16 vCPUs (Intel Xeon).", "RPBE single point, in our DFT code, 2 runs (75 to 80 atoms): 277 to 329 s each on 16 vCPUs (AMD EPYC, Intel Xeon).", "PBEsol single point, in our DFT code (155 atoms): 27 s on one H100.", "RPBE single point, in our DFT code (155 atoms): 31 s on one H100.", "r²SCAN transmission in our DFT code (310 atoms): 182 s on one H100.", "PBEsol transmission in our DFT code (310 atoms): 157 s on one H100.", "LAK transmission in our DFT code (310 atoms): 244 s on one H100."]}